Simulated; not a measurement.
{"formula": "Sc2SiO5", "space_group": "I4_1/amd", "property": "refractive index and optical absorption", "method": {"name": "r²SCAN by independent particles, moved to HSE06's gap, without excitons, local fields, phonons or spin–orbit coupling", "program": "dft", "known_error": "In our tests on 54 crystals with direct gaps over 1.2 eV, it missed the refractive index measured below the gap by 3% on average, while Abbe numbers were about a quarter too high, and absorption near the edge was often only half the measured."}, "notes": ["The remaining notes are on the crystal's structure and ground state.", "The gap in r²SCAN is typically 20 to 30% too narrow, by our tests."], "values": {"refractive_index_at_long_wavelengths": 1.8, "electronic_permittivity": 3.24, "refractive_index_at_589_nm": 1.83, "refractive_index_at_589_nm_by_polarisation": {"across c": 1.85, "along c": 1.79}, "birefringence_at_long_wavelengths": 0.058, "birefringence_at_589_nm": 0.06, "abbe_number": 44, "onset_of_direct_absorption_at_1_per_μm_eV": 4.86, "onset_above_band_gap_eV": 0.34, "onset_of_direct_absorption_at_10_per_μm_eV": 6.8, "direct_absorption_at_589_nm_per_μm": 0, "efficiency_of_an_ideal_solar_cell_0.5_μm_thick_by_direct_absorption_percent": 0.0}, "measured": ["Measured on Sc2SiO5 (monoclinic C2/c): refractive index 1.86 (single crystal, greatest principal value).", "Measured on Sc2OSiO4 (C2/c): refractive index 1.85 (at 589 nm, greatest principal value).", "Measured on Sc2SiO5 (monoclinic C2/c): refractive index 1.84 (single crystal, middle principal value).", "Measured on Sc2SiO5 (monoclinic C2/c): refractive index 1.82 (single crystal, least principal value).", "Measured on Sc2OSiO4 (C2/c): refractive index 1.835 (at 589 nm, least principal value)."], "structure": {"origin_choice": 2, "cell": {"a": 5.586, "c": 12.716}, "sites": [["Sc", "8c", 0, 0, 0], ["Si", "4b", 0, 0.25, 0.375], ["O", "4a", 0, 0.75, 0.125], ["O", "16h", 0, 0.0025, 0.3062]], "relaxed_in": "r²SCAN", "starting_structure": "a calculated one from the Alexandria database"}, "ground_state": {"method": "r²SCAN", "program": "dft", "energy_above_hull_meV_per_atom": 65, "magnetic_order": "none"}, "notes_on_the_results": {"notes": ["Every transition is moved up by 1.29 eV, which makes the least direct gap 4.62 eV, as in HSE06. The band gap in HSE06 is 4.52 eV, and without phonons nothing is absorbed between the two.", "The transition across r²SCAN's least direct gap, at Γ, is weak: its Kane energy 2|p|²/m is 0.30 eV, as a mean over polarisations (0.45 across c and 0.00 along c). That is summed over the 2 transitions within about 0.03 eV of the lowest. The first transition at that point whose mean Kane energy is 1 eV or more lies 2.18 eV higher.", "Some polarisation reaches 1 per μm at 4.78 eV, and at 4.91 eV all of them do, a spread of 0.14 eV. By axis, it is first reached at 4.78 eV across c and 4.91 eV along c.", "Up to 12 eV, the mean ε₂, smoothed, has peaks of 4.2 at 7.7 eV and 5.7 at 9.6 eV.", "The onsets share the error of HSE06's gap. In our tests on crystals other than halides to which it gave 4 to 6 eV, HSE06 missed 14 measured band gaps by 0.4 eV on average, nearly always too narrow, and 28 edges of absorption by as much, either way.", "The remaining notes are on the crystal's structure and ground state.", "Another structure of this formula, one from the Materials Project in space group C2/c, lies 49 meV per atom below the crystal."]}, "run_times": {"this_property": ["HSE06 single point with band energies (16 atoms, 32 k-points, bands at 2 k-points): 12 s on 16 vCPUs (AMD EPYC).", "r²SCAN single point with independent-particle optics, 2 runs (16 atoms, 75 k-points): 7 s (1 k-point for the optics, 45 empty bands) and 95 s (65 empty bands) on 4 vCPUs (AMD EPYC).", "Together these used 10 vCPU-minutes."]}}